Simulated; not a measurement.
{"formula": "Y2HfRh3", "space_group": "P-3m1", "property": "relaxed structure and formation energy", "method": {"name": "r²SCAN", "program": "dft", "known_error": "On alloys and other crystals with few anions or none in our tests, it missed measured formation enthalpies by 0.05 eV per atom and volumes by 1.5% on average. Its competing phases and elements may have used any of our builds. Put on one zero, their energies agreed within 0.13 meV per atom in nine of ten, but about one magnetic run in fifty ended in another state."}, "notes": ["A learned potential took the relaxation's first steps, and DFT finished it. No distortion of lower symmetry was looked for, except any that an order of spins or orbitals brings, so the crystal may be unstable against one.", "The values with spin–orbit coupling rest on a further run, with no atom moved. All the others leave it out.", "The hull is built from a list of measured and predicted phases of these elements, in the same method. Most of those were relaxed by a learned potential and then loosely by DFT, which in a few left the potential's cell as it was.", "In our tests the cohesive energies of 22 transition metals missed by 0.4 eV per atom on average, and a compound carries its elements' errors in proportion.", "The states at the Fermi level are averaged over about 0.1 eV.", "A label such as Rh1 counts that element's sites, in the structure's order.", "The formation energy is relative to hcp Y (ferromagnetic in r²SCAN, unlike the real metal; the moments lower that metal by about 40 meV per Y atom), hcp Hf and fcc Rh.", "Our list of phases has no other structure of this formula, so none was compared."], "structure": {"cell": {"a": 4.722, "c": 5.904}, "sites": [["Y", "2d", "1/3", "2/3", 0.3339], ["Hf", "1a", 0, 0, 0], ["Rh", "1b", 0, 0, 0.5], ["Rh", "2d", "1/3", "2/3", 0.8595]], "relaxed_in": "r²SCAN", "before_relaxation": {"source": "a calculated one from the Alexandria database", "space_group": "P-3m1", "cell": {"a": 4.752, "c": 5.922}, "sites": [["Y", "2d", "1/3", "2/3", 0.334], ["Hf", "1a", 0, 0, 0], ["Rh", "1b", 0, 0, 0.5], ["Rh", "2d", "1/3", "2/3", 0.8575]]}}, "values": {"formation_energy_eV_per_atom": -0.859, "energy_above_hull_meV_per_atom": 39, "cohesive_energy_eV_per_atom": 6.01, "band_gap_eV": 0.0, "states_at_fermi_level_per_eV_per_atom": 0.59, "unenhanced_sommerfeld_coefficient_mJ_per_K2_per_mol_of_atoms": 1.38, "density_g_per_cm3": 9.69, "volume_Å3_per_atom": 19.0, "magnetic_order": "none", "formation_energy_with_spin_orbit_eV_per_atom": -0.859, "band_gap_with_spin_orbit_eV": 0.0, "states_at_fermi_level_with_spin_orbit_per_eV_per_atom": 0.59, "dimensions_of_bonding": 3, "is_polar": false, "nearest_neighbours_Å": {"Y–Rh": 2.8, "Hf–Rh": 2.85}, "neighbours": {"Y": "8 Rh at 2.80 to 3.10 Å, 3 Y at 3.36 Å and 3 Hf at 3.36 Å", "Hf": "8 Rh (6 at 2.85 and 2 at 2.95 Å) and 6 Y at 3.36 Å", "Rh1": "6 Y at 2.90 Å and 2 Hf at 2.95 Å", "Rh2": "5 Y (1 at 2.80, 3 at 2.96 and 1 at 3.10 Å), 3 Hf at 2.85 Å and 3 Rh at 3.19 Å"}, "lowest_mixture_of_other_formulas": [{"formula": "YRh", "space_group": "Pm-3m", "share_of_atoms": 0.667, "formation_energy_eV_per_atom": -0.874, "structure_is_from": "the Materials Project"}, {"formula": "HfRh", "space_group": "Cmcm", "share_of_atoms": 0.333, "formation_energy_eV_per_atom": -0.946, "structure_is_by_analogy": true}], "energy_above_that_mixture_meV_per_atom": 39}, "notes_on_the_results": {"notes": ["No lower state came from starting with parallel or opposed spins."]}, "run_times": {"relaxation_and_ground_state": ["The learned potential PET-MAD, first guess at the structure, which DFT may not use (6 atoms): 12 s on 4 vCPUs (Intel Xeon).", "r²SCAN single point, 10 runs: from 7 s (6 atoms, 288 k-points, light settings) to 27 s (12 atoms, 144 k-points, spin-polarised, light settings) on 4 vCPUs, summing to 2.5 min.", "r²SCAN single point (12 atoms, 144 k-points, spin-polarised, light settings): 15 s on 16 vCPUs (AMD EPYC).", "r²SCAN relaxation (6 atoms, 448 k-points, 5 steps): 28 s on 4 vCPUs (Intel Xeon).", "r²SCAN single point with band energies (6 atoms, 525 k-points, bands at 227 k-points): 24 s on 4 vCPUs (AMD EPYC).", "r²SCAN single point with density of states (6 atoms, 144 k-points, 1,152-point k-mesh for the density of states): 17 s on 4 vCPUs (AMD EPYC).", "r²SCAN+SOC single point with density of states (6 atoms, 144 k-points, 1,152-point k-mesh for the density of states): 12 s on 16 vCPUs (AMD EPYC).", "Together these used 23 vCPU-minutes."]}}